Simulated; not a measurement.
{"formula": "LaPd2In", "space_group": "P6_3/mmc", "property": "orbital make-up of the electronic states", "method": {"name": "r²SCAN, with Löwdin's projections of the states", "program": "our DFT code", "known_error": "In our tests on 61 crystals, our DFT code and VASP agreed within 0.05 eV on a centre and 1 point on a share nine times in ten, but another choice of orbitals often changes a share by 10 to 60% of itself, and typically moves a centre by 0.1 eV, or by 0.3 for an early metal's d and 0.7 for a metal's p."}, "notes": ["Our DFT code projects the states on free atoms' orbitals, made orthogonal by Löwdin's method, and our own script averages over energy, so counts and shares are approximate.", "A shell's centre is the mean energy of the middle 80% of its filled states, over all its element's atoms, and its marks are the means around their 10% and 90% points. Its count includes its share of the bonds, so a formally empty shell has one too.", "Energies are from the Fermi level, and states are counted down to −12 eV, or −17 for La 5d, In 5s and In 5p. A shell may have gaps between its marks, so its centre is a mean and needn't be a level. Weight in a distant band can pull a mark far out, and the centre too.", "Densities of states are of both spins, and are converged to about 5%, except beside narrow peaks and in dips. Those at the Fermi level are averaged over about 0.1 eV, so beside a steep edge they take in its tail.", "The rest of the states lies in shells that aren't named, such as most elements' outer s, or in no orbital, as between the atoms. Most metals' empty p shells aren't projected on, so their neighbours' counts and shares take in part of that weight.", "The d shell of La is wide enough to take in part of the neighbours' states, so its weight in the filled states and at the Fermi level can be too high.", "The f shell of La is empty in the free atom, so its count is mixed in from other states, and its weight in the filled states and at the Fermi level depends much on the projection.", "These states are calculated without spin–orbit coupling, which would split In 5p."], "values": {"filled_shells": {"La 5d": {"electrons_per_atom": 2.0, "centre_eV": -2.44, "lower_mark_eV": -5.5, "upper_mark_eV": -0.4}, "La 4f": {"electrons_per_atom": 0.2, "centre_eV": -2.34, "lower_mark_eV": -4.1, "upper_mark_eV": -0.3}, "Pd 4d": {"electrons_per_atom": 9.3, "centre_eV": -3.15, "lower_mark_eV": -4.2, "upper_mark_eV": -2.1}, "In 5s": {"electrons_per_atom": 1.2, "centre_eV": -5.97, "lower_mark_eV": -7.1, "upper_mark_eV": -1.7}, "In 5p": {"electrons_per_atom": 2.0, "centre_eV": -2.59, "lower_mark_eV": -4.5, "upper_mark_eV": -0.4}}, "states_at_the_fermi_level_per_eV_per_atom": 0.49, "mean_states_per_eV_per_atom_in_ranges_from_the_fermi_level": {"−1.5 to 0 eV": 0.47, "−0.3 to 0 eV": 0.44, "0 to 0.3 eV": 0.57, "0 to 1.5 eV": 0.63}, "shares_at_the_fermi_level_percent": {"In 5p": 34, "La 5d": 30, "Pd 4d": 16, "La 4f": 4, "In 5s": 2, "the rest": 14}, "states_at_the_fermi_level_per_eV_per_atom_of_its_element": {"La 5d": 0.58, "La 4f": 0.072, "Pd 4d": 0.16, "In 5s": 0.042, "In 5p": 0.66}}, "structure": {"cell": {"a": 4.661, "c": 9.4}, "sites": [["La", "2c", "1/3", "2/3", 0.25], ["Pd", "4f", "1/3", "2/3", 0.5761], ["In", "2a", 0, 0, 0]], "relaxed_in": "r²SCAN", "starting_structure": "a measured one from the Crystallography Open Database"}, "ground_state": {"method": "r²SCAN", "program": "our DFT code", "energy_above_hull_meV_per_atom": 0, "magnetic_order": "none"}, "notes_on_the_results": {"notes": ["Within 1.5 eV of the Fermi level the density of states, per eV and atom and averaged over about 0.1 eV, is highest (0.91) at +0.95 eV. It stays above half of that from −0.08 to +1.23 eV. Within 1.5 eV of the Fermi level it is lowest (0.25) at the upper end of that range."]}, "run_times": {"this_property": ["Our DFT code, r²SCAN single point with density of states (8 atoms, 324 k-points, 1,792-point k-mesh for the density of states): 21 s on 4 vCPUs (AMD EPYC)."]}}